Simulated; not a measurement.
{"formula": "LiGdCr2O8", "space_group": "I-4m2", "property": "refractive index and optical absorption", "method": {"name": "r²SCAN by independent particles, moved to HSE06's gap, without excitons, local fields, phonons or spin–orbit coupling", "program": "dft", "known_error": "We have no test on magnets, and in our tests on 54 other crystals with direct gaps over 1.2 eV, it missed the refractive index measured below the gap by 3% on average."}, "notes": ["In a magnet one shift for all transitions is crude, and those within an ion's own shell, which colour many such crystals, are missing. r²SCAN misplaces the f levels of Gd, so the transitions from or to them are unreliable.", "The chromate ion also absorbs light below this gap, by an excitation within the ion, so the gap is no edge of absorption. The onsets and the Abbe number are then too high, and the index too low.", "The onsets share the error of HSE06's gap. We have no test on chromates, and in our tests on 35 oxides of other early transition metals with wide gaps, HSE06 lay 1.0 eV above the measured edge of absorption on average.", "The remaining notes are on the crystal's structure and ground state.", "The gap in r²SCAN is typically 20 to 30% too narrow, by our tests.", "r²SCAN can choose the wrong magnetic order, or give one to a crystal that really has none."], "caution": "The crystal's structure or ground state is in some doubt; see the notes after the results.", "values": {"refractive_index_at_long_wavelengths": 2.13, "electronic_permittivity": 4.55, "refractive_index_at_589_nm": 2.23, "refractive_index_at_589_nm_by_polarisation": {"across c": 2.18, "along c": 2.31}, "birefringence_at_long_wavelengths": 0.12, "birefringence_at_589_nm": 0.13, "abbe_number": 16, "onset_of_direct_absorption_at_1_per_μm_eV": 3.67, "onset_above_band_gap_eV": 0.22, "onset_of_direct_absorption_at_10_per_μm_eV": 4.12, "direct_absorption_at_589_nm_per_μm": 0, "efficiency_of_an_ideal_solar_cell_0.5_μm_thick_by_direct_absorption_percent": 0.7}, "structure": {"cell": {"a": 7.102, "c": 6.196}, "sites": [["Li", "2a", 0, 0, 0], ["Gd", "2c", 0, 0.5, 0.25], ["Cr", "2b", 0, 0, 0.5], ["Cr", "2d", 0, 0.5, 0.75], ["O", "8i", 0.1844, 0, 0.6577], ["O", "8i", 0.3182, 0, 0.0859]], "relaxed_in": "r²SCAN", "starting_structure": "a calculated one, made by putting other elements into a structure from the Materials Project or the Crystallography Open Database and relaxing it with the learned potential PET-OMat"}, "ground_state": {"method": "r²SCAN", "program": "dft", "energy_above_hull_meV_per_atom": 3, "magnetic_order": "ferromagnetic", "kind_of_order_is_decided_in_this_method": false}, "notes_on_the_results": {"notes": ["Every transition is moved up by 1.06 eV, which makes the least direct gap 3.46 eV, as in HSE06. That is also its band gap.", "The transition across r²SCAN's least direct gap, at Γ, is forbidden or nearly so: its Kane energy 2|p|²/m is under 0.01 eV. The first transition at that point whose mean Kane energy is 1 eV or more lies 0.70 eV higher.", "Some polarisation reaches 1 per μm at 3.64 eV, and at 3.87 eV all of them do, a spread of 0.22 eV. By axis, it is first reached at 3.64 eV across c and 3.87 eV along c.", "Up to 10 eV, the mean ε₂, smoothed by 0.1 eV, has peaks of 8.4 at 4.6 eV, 5.0 at 6.6 eV and 5.4 at 7.8 eV.", "The remaining notes are on the crystal's structure and ground state.", "The magnetic order is undecided, since the lowest states are too close to rank with confidence."]}, "run_times": {"this_property": ["HSE06 single point with band energies (12 atoms, 45 k-points, bands at 4 k-points, spin-polarised): 43 s on 16 vCPUs (Intel Xeon).", "r²SCAN single point with independent-particle optics (12 atoms, 256 k-points, 109 bands, k·p interpolation between the k-points, spin-polarised): 80 s on 4 vCPUs (AMD EPYC).", "r²SCAN single point with independent-particle optics (12 atoms, 256 k-points, 1 k-point for the optics, 40 empty bands, spin-polarised): 71 s on 4 vCPUs (AMD EPYC).", "Together these used 22 vCPU-minutes."]}}